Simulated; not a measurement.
{"formula": "AgFeCr4Se8", "space_group": "F-43m", "property": "magnetic ground state among collinear orders", "method": {"name": "r²SCAN", "program": "dft", "known_error": "On insulators without a U in our tests, it told rightly whether a magnet has a net moment or is an antiferromagnet in 124 of 135, missed measured ordered moments by 0.4 μB on average, and gave an order to 9 of 22 that really have none. Its competing phases and elements may have used one too. Put on one zero, their energies agreed within 0.13 meV per atom in nine of ten, but about one magnetic run in fifty ended in another state."}, "notes": ["The moments are spins alone, and a site's is that within a sphere whose radius is about 0.4 of its atom's shortest bond.", "A label such as Se1 counts that element's sites, in the structure's order.", "r²SCAN's large moments can open a gap in a chalcogenide or pnictide of Fe, Co or Ni that is really a metal, as FeSe is, though a real gap may also be over twice as wide."], "caution": "Some of these results are doubtful; see the notes after them.", "values": {"magnetic_order": "ferrimagnetic", "kind_of_order_is_decided_in_this_method": true, "net_moment_μB_per_formula_unit": 7.0, "magnetisation_T": 0.27, "site_moments_μB": {"Ag": -0.06, "Fe": -3.58, "Cr": 2.88, "Se1": -0.16, "Se2": -0.17}, "list_of_orders": [{"order": "the ground state's order (spins opposed in none of the Cr–Cr pairs at 3.69 Å, none at 3.83 Å and all of the Cr–Fe pairs at 4.42 Å)", "energy_meV_per_magnetic_atom": -75}, {"order": "spins opposed in none of the Cr–Cr pairs at 3.69 Å, 2/3 at 3.83 Å and 2/3 of the Cr–Fe pairs at 4.42 Å", "energy_meV_per_magnetic_atom": -58}, {"order": "spins opposed in half of the Cr–Cr pairs at 3.69 Å, none at 3.83 Å and 3/4 of the Cr–Fe pairs at 4.42 Å", "energy_meV_per_magnetic_atom": -38}, {"order": "parallel spins", "energy_meV_per_magnetic_atom": 0}]}, "structure": {"cell": {"a": 10.6}, "sites": [["Ag", "4a", 0, 0, 0], ["Fe", "4c", 0.25, 0.25, 0.25], ["Cr", "16e", 0.6268, 0.6268, 0.6268], ["Se", "16e", 0.3826, 0.3826, 0.3826], ["Se", "16e", 0.8614, 0.8614, 0.8614]], "relaxed_in": "r²SCAN", "starting_structure": "a calculated one, made by putting other elements into a structure from the Materials Project or the Crystallography Open Database and relaxing it with the learned potential PET-OMat"}, "ground_state": {"method": "r²SCAN", "program": "dft", "energy_above_hull_meV_per_atom": 0}, "notes_on_the_results": {"notes": ["By their coarse meshes of k-points, the list's energies can be several meV off.", "Spins are parallel out to 3.80 Å, and opposed in all of the Cr–Fe pairs at 4.40 Å.", "This is the lowest state found from 12 collinear starts. The list's distances and energies, per Fe or Cr atom, are from rougher runs with fewer k-points, on the structure relaxed from parallel spins. With the two compared states relaxed and with the full k-points, this state lies 77 meV per Fe or Cr atom below parallel spins. The list leaves out further states, from −35 up."]}}